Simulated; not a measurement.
{"formula": "SrCuAs", "space_group": "P6_3/mmc", "property": "phonon spectrum", "method": {"name": "harmonic phonons by finite displacements in r²SCAN", "program": "The DFT code for the forces and phonopy 4.13 for the interpolation, with our own scripts for the force constants and sums", "known_error": "In our tests of r²SCAN on insulators without moments, the highest optical frequency at Γ, without any longitudinal shift, was typically 1.3% from the measured one (91 crystals) and the entropy at 298 K 1.2% (62), with nine in ten within about 6 and 4%, but one soft polar mode was 30% too low."}, "notes": ["The force constants are from frozen waves at 8 distinct wavevectors, on a superlattice that is at least 16 Å across.", "The sums over the modes are given whether or not the crystal survives to each temperature, and leave out anharmonicity and thermal expansion.", "An instability between the calculated wavevectors could be missed, as could a weak one to a uniform strain.", "The Debye temperature is that of a Debye spectrum with the same mean frequency, and can lie far from the usual one, which rests on the sound waves.", "The dispersion's lines are in the reciprocal axes of the conventional cell, and run from Γ up to the wave that doubles the primitive cell. A point with * is interpolated, which is least sure for the lowest branches, and can make a real mode imaginary. Without the LO–TO splitting, its longitudinal modes may be too low at ζ = 0, and any interpolated point is less sure."], "caution": "Some of these results are doubtful; see the notes after them.", "values": {"has_imaginary_modes": false, "highest_frequency_cm-1": 220, "optical_frequencies_at_gamma_cm-1": [80, 80, 97, 97, 110, 121, 123, 123, 138, 139, 168, 196, 196, 198, 198], "frequencies_at_zone_boundary_cm-1": {"A": [49, 49, 49, 49, 75, 75, 115, 115, 115, 115, 128, 128, 178, 178, 197, 197, 197, 197], "M": [81, 96, 97, 97, 102, 105, 106, 106, 123, 124, 131, 145, 152, 167, 198, 202, 204, 209], "L": [94, 94, 97, 97, 101, 101, 104, 104, 122, 122, 138, 138, 161, 161, 200, 200, 206, 206]}, "dispersion_cm-1": {"(ζ, 0, 0)": {"ζ = 0": [0, 0, 0, 80, 80, 97, 97, 110, 121, 123, 123, 138, 139, 168, 196, 196, 198, 198], "ζ = 1/8*": [30, 34, 58, 84, 91, 92, 99, 119, 122, 122, 128, 136, 138, 159, 197, 200, 200, 204], "ζ = 1/4": [58, 61, 86, 92, 102, 102, 108, 118, 123, 130, 132, 134, 135, 150, 200, 203, 204, 213], "ζ = 3/8*": [81, 81, 85, 96, 104, 104, 110, 118, 124, 128, 132, 142, 144, 155, 203, 203, 208, 208], "ζ = 1/2": [81, 96, 97, 97, 102, 105, 106, 106, 123, 124, 131, 145, 152, 167, 198, 202, 204, 209]}, "(ζ, ζ, 0)": {"ζ = 0": [0, 0, 0, 80, 80, 97, 97, 110, 121, 123, 123, 138, 139, 168, 196, 196, 198, 198], "ζ = 1/6*": [65, 73, 85, 100, 102, 102, 118, 120, 124, 128, 132, 133, 134, 148, 200, 202, 207, 214], "ζ = 1/4": [86, 91, 97, 102, 106, 111, 117, 118, 124, 124, 130, 140, 151, 152, 190, 193, 216, 217], "ζ = 1/3*": [92, 92, 107, 110, 113, 113, 115, 115, 115, 116, 137, 137, 158, 158, 184, 184, 218, 220], "ζ = 1/2": [81, 96, 97, 97, 102, 105, 106, 106, 123, 124, 131, 145, 152, 167, 198, 202, 204, 209]}, "(0, 0, ζ)": {"ζ = 0": [0, 0, 0, 80, 80, 97, 97, 110, 121, 123, 123, 138, 139, 168, 196, 196, 198, 198], "ζ = 1/8*": [13, 13, 22, 77, 77, 100, 100, 107, 122, 122, 122, 136, 143, 172, 196, 196, 198, 198], "ζ = 1/4*": [25, 25, 42, 69, 69, 99, 105, 105, 121, 121, 123, 132, 155, 179, 197, 197, 198, 198], "ζ = 3/8*": [37, 37, 59, 59, 60, 88, 110, 110, 118, 118, 126, 130, 168, 182, 197, 197, 198, 198], "ζ = 1/2": [49, 49, 49, 49, 75, 75, 115, 115, 115, 115, 128, 128, 178, 178, 197, 197, 197, 197]}}, "density_of_states": {"bin_width_cm-1": 20, "percent_of_modes": [0, 1, 2, 5, 14, 23, 23, 9, 1, 7, 15]}, "mean_frequency_cm-1": 133, "mean_frequency_by_element_cm-1": {"Sr": 115, "Cu": 134, "As": 151}, "debye_temperature_of_the_mean_frequency_K": 256, "widest_gap_cm-1": 0, "zero_point_energy_meV_per_atom": 24.8, "vibrational_free_energy_meV_per_atom": {"50 K": 24, "100 K": 20, "200 K": -3, "298 K": -37, "600 K": -185, "1000 K": -441}, "vibrational_entropy_J_per_K_mol_atoms": {"50 K": 4.1, "100 K": 13.8, "200 K": 28.4, "298 K": 37.8, "600 K": 54.9, "1000 K": 67.6}, "isochoric_heat_capacity_J_per_K_mol_atoms": {"50 K": 9.3, "100 K": 18.4, "200 K": 23.0, "298 K": 24.0, "600 K": 24.7, "1000 K": 24.9}, "isochoric_specific_heat_at_298_K_J_per_g_K": 0.319, "mean_on_site_force_constant_N_per_m": {"Sr": 72, "Cu": 74, "As": 113}, "rms_displacement_along_one_axis_at_298_K_Å": {"Sr": 0.091, "Cu": 0.096, "As": 0.085}, "rms_displacement_along_one_axis_at_0_K_Å": {"Sr": 0.043, "Cu": 0.047, "As": 0.042}, "rms_displacement_by_axis_at_298_K_Å": {"Sr": {"c": 0.091, "perpendicular to c": 0.091}, "Cu": {"c": 0.104, "perpendicular to c": 0.092}, "As": {"c": 0.101, "perpendicular to c": 0.076}}}, "structure": {"cell": {"a": 4.248, "c": 8.566}, "sites": [["Sr", "2a", 0, 0, 0], ["Cu", "2c", "1/3", "2/3", 0.25], ["As", "2d", "1/3", "2/3", 0.75]], "relaxed_in": "r²SCAN", "starting_structure": "a calculated one from the Materials Project"}, "ground_state": {"method": "r²SCAN", "program": "dft", "energy_above_hull_meV_per_atom": 0, "magnetic_order": "none"}, "notes_on_the_results": {"notes": ["With so small a gap the electrons are smeared by 0.15 eV, as a metal's are, which can put some of them across it.", "The band gap in r²SCAN is too small for Born charges, so the LO–TO splitting is left out near Γ, and the top of each band of modes may be too low. So may the highest frequency, and any gap between the bands may be too wide or not be real.", "The zone's boundary is listed only where a wave doubles the cell. The softest mode there has 35% of its kinetic energy on Sr, 33% on As and 31% on Cu, and moves the atoms mostly perpendicular to c.", "The spectrum has no gap wider than 6 cm⁻¹.", "The remaining notes are on the crystal's structure and ground state.", "In r²SCAN, a gap as narrow as this crystal's is often half the real one, or less."]}, "run_times": {"this_property": ["r²SCAN single point (6 atoms, 864 k-points): 14 s on 4 vCPUs (AMD EPYC).", "r²SCAN single point, 27 runs: from 13 s (6 atoms, 864 k-points) to 2.0 min (24 atoms, 216 k-points) on 16 vCPUs (AMD EPYC), summing to 31 min.", "phonopy, phonon spectrum and thermal properties from given force constants (6 atoms): 2 s on 4 vCPUs (AMD EPYC).", "phonopy, phonon density of states from given force constants (6 atoms): 2 s on 4 vCPUs (AMD EPYC).", "phonopy, phonon dispersion from given force constants (6 atoms): 2 s on 4 vCPUs (AMD EPYC).", "Together these used 8.2 vCPU-hours."]}}